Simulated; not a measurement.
{"formula": "LaAu4Zn2", "space_group": "I4/mmm", "property": "optical response and colour of a metal", "method": {"name": "r²SCAN", "program": "dft", "known_error": "In our tests on 21 metals, its reflectance near 633 nm missed the measured one by 4 percentage points in the median, but by 19 to 28 in copper, TiN and AuAl₂, and in an earlier test by 38 in VN."}, "notes": ["The spectrum is that of independent particles, without local fields or spin–orbit coupling. The free electrons' damping isn't calculated, but taken as 0.1 eV. The transitions between bands are smeared by 0.1 eV, and their lifetimes, which would smooth peaks and dips, are left out.", "A reflectance is a flat surface's at normal incidence, and the colour is that of its mirror reflection in daylight. They and ε are means over polarisations. The film is free-standing and has that mean ε, and the sunlight is AM1.5G. The sphere is far smaller than the wavelength, and a value for a range is a mean over photon energy.", "r²SCAN puts the filled d bands of Au too high, so any transitions from them begin too low, in a true metal by some tenths of an eV. r²SCAN misplaces the f levels of La, so the transitions from or to them are unreliable.", "The lowest plasmon is taken as the first energy at which ε₁ rises through zero with an ε₂ under 2, or under 5 if that zero is sharp. The strongest peak of energy loss can lie far higher. Over 8 eV ε₁ often grazes zero, so the plasmon can be many eV wide, and another zero could have counted. Its energy hasn't been tested against measurement."], "structure": {"cell": {"a": 7.039, "c": 5.374}, "sites": [["La", "2a", 0, 0, 0], ["Au", "8h", 0.3019, 0.3019, 0], ["Zn", "4d", 0, 0.5, 0.25]], "relaxed_in": "r²SCAN", "starting_structure": "a calculated one from the Alexandria database"}, "values": {"unscreened_plasma_energy_of_free_electrons_eV": 5.27, "least_unscreened_plasma_energy_over_polarisations_eV": 5.09, "polarisation_of_plasmon_and_onset": "none, as they are those of the mean ε", "lowest_plasmon_eV": 11.54, "interband_onset_eV": null, "reflectance_percent": {"450 nm": 57, "550 nm": 57, "633 nm": 61, "650 nm": 62}, "permittivity_at_633_nm": {"ε1": -7.3, "ε2": 21}, "interband_ε2": {"0.5 eV": 59, "0.75 eV": 38, "1 eV": 26, "1.25 eV": 22, "1.5 eV": 25, "2 eV": 20, "3 eV": 11, "5 eV": 5.8}, "plasmonic_quality_−ε1/ε2_at_633_nm": 0.34, "colour_CIELAB": {"L*": 81, "a*": 1, "b*": 1, "C*": 1}, "sunlight_absorbed_by_an_opaque_piece_percent": 37, "daylight_through_a_10_nm_film_percent": 23, "width_of_hyperbolic_range_eV": 0.0, "absorption_of_a_small_sphere_in_water_um2_per_um3": {"400 to 700 nm": 17, "700 to 1350 nm": 5.5}, "mean_interband_ε2_from_800_to_2500_nm": 31}, "ground_state": {"method": "r²SCAN", "program": "dft", "energy_above_hull_meV_per_atom": 0, "magnetic_order": "none"}, "notes_on_the_results": {"notes": ["The free electrons' plasma energy is 5.27 eV (5.1 across c and 5.6 along c). With the transitions between bands, the lowest plasmon lies at 11.54 eV, where the mean ε₁ rises through zero and ε₂, with the free electrons' part, is 1.5.", "The mean ε₂ of the transitions between bands is already over 1 at 0.3 eV, the lowest energy that is looked at, so no onset is given. A clear window, in which it stays under 1 just above the plasmon, is looked for only where the plasmon lies under 5 eV.", "At 633 nm, by axis, ε is −9.6 + 23i across c and −2.6 + 17i along c. Depending on the polarisation, it reflects 65% across c and 54% along c, a contrast of 11 points.", "The absorption of a small sphere of it in water has no strong, clear peak between 0.5 and 5 eV, but rises to 87 μm² per μm³ by 5 eV. The sphere's plasmon needs ε₁ near −3.5 and a small ε₂.", "From 7.50 eV to 7.95 eV, ε₁ is negative for one polarisation and positive for another, and that is the widest of several such stretches. But to count as hyperbolic it has to be larger in size than ε₂ in both, and no such range is 0.05 eV wide. Within that stretch it comes nearest at 7.64 eV, where ε is −0.68 + 3.5i across c and 0.21 + 3.7i along c."]}, "run_times": {"this_property": ["r²SCAN single point with independent-particle optics (7 atoms, 8×8×8 k-mesh, 110 bands, k·p interpolation between the k-points): 74 s on 4 vCPUs (AMD EPYC)."]}}